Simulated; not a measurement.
{"formula": "Ba3SrAm2Ir2O12", "space_group": "P-4", "property": "Mössbauer parameters", "of": {"nucleus": "193Ir"}, "method": {"name": "r²SCAN", "program": "dft", "known_error": "These runs use the DFT code's usual PAW data, as the ground state did."}, "notes": ["The hyperfine field rests on the calculated magnetic order, leaves out its orbital and dipolar parts, which can be as large, and isn't given as a value. It has hardly been tested at this nucleus, and may be several times off.", "Spin–orbit coupling is left out, which can move the gradients at and beside Am and Ir. In our tests it moved some heavy elements' by next to nothing, and Bi's in Bi₂Se₃ by over half.", "The gradients are those of the magnetic state, whose order, uneven filling of the orbitals or slight distortion can give a site a gradient or an asymmetry that the structure's symmetry forbids.", "The gradient at Ir depends on how its open d shell is filled, which spin–orbit coupling, left out here, can change. In our tests on four salts of Fe with nearly degenerate d orbitals, the splittings were mostly 1.6 to 3 times too large.", "The remaining notes are on the crystal's structure and ground state.", "Nearly all the compounds of Am from which the hull is built are copies of like elements' compounds, so a missing competing phase is likelier than usual.", "A partly filled 5f shell has several states in r²SCAN, and a calculation can end in one that is up to 0.1 eV per atom above the lowest, with another gap and another ranking of the magnetic orders. In our tests against measurement, r²SCAN bound trivalent americium too weakly, by about 0.8 eV for each Am atom, and tetravalent by 0.4. So it can make americium divalent where it really isn't.", "The ground state's moments on americium are the spins alone, without the orbital moments that spin–orbit coupling brings. In trivalent americium, the usual kind, the orbital moment cancels the spin, so americium may really have no moment.", "r²SCAN puts the filled 5f levels of americium too high and the empty ones too low, which can close a gap, and then makes its magnetic order unreliable.", "Without a U, r²SCAN can turn an insulating oxide or halide with moments into a metal.", "The magnetic orders were compared without spin–orbit coupling, which is strong on Ir, and can change which is lowest.", "r²SCAN can give a metal moments that are too large, or that the real one lacks, and can choose the wrong order."], "structure": {"cell": {"a": 5.888, "c": 8.452}, "sites": [["Ba", "1a", 0, 0, 0], ["Ba", "1b", 0, 0, 0.5], ["Ba", "1c", 0.5, 0.5, 0], ["Sr", "1d", 0.5, 0.5, 0.5], ["Am", "2g", 0, 0.5, 0.2515], ["Ir", "2g", 0, 0.5, 0.7479], ["O", "2g", 0, 0.5, 0.5145], ["O", "2g", 0, 0.5, 0.9842], ["O", "4h", 0.2037, 0.23, 0.7493], ["O", "4h", 0.2753, 0.6991, 0.7423]], "relaxed_in": "r²SCAN", "starting_structure": "a guess, made by putting other elements into another crystal's structure, with its cell estimated from like compounds, by learned potentials and a fit to DFT's volumes"}, "values": {"sites": {"Ir": {"isomer_shift_mm_per_s": -0.77, "quadrupole_splitting_mm_per_s": -0.63, "Vzz_1e21_V_per_m2": -3.82, "asymmetry": 0.64, "Vzz_axis": "along c (towards a neighbouring O)", "contact_hyperfine_field_T": null}}}, "ground_state": {"method": "r²SCAN", "program": "dft", "energy_above_hull_meV_per_atom": 8, "magnetic_order": "ferrimagnetic"}, "notes_on_the_results": {"notes": ["The parameters are for atoms at rest. Velocities are for the γ ray of 73 keV. The splitting has the sign of eQVzz, for the ground level's tabulated quadrupole moment Q of +751 mb (Stone, IAEA, INDC(NDS)-0833, 2021).", "At Ir the calculation gives a contact hyperfine field of +35.1 T, counted as positive along the crystal's net spin moment.", "By Löwdin's projections in the DFT code, Ir's d orbitals hold 6.94 electrons, and dxy + dx²−y² − (dxz + dyz)/2 − dz² is +0.02, with z along the axis of Vzz. These counts move charge from anions to cations, so they compare only between sites with like neighbours, and to about 0.03 electron. A positive imbalance makes Vzz more positive, but uneven p orbitals, which aren't counted, often outweigh it.", "The isomer shift is against Ir metal, from the density at the nucleus by a straight line that is fitted to the measured shifts of 7 sites. So few sites make the known error itself unsure, and five of them are complex ions, which we calculated in salts of our own choice.", "The remaining notes are on the crystal's structure and ground state.", "The crystal's relaxation began in space group P1 with 20 atoms in the primitive cell, and ended within 0.03 Å of the higher symmetry of space group P-4."]}, "run_times": {"this_property": ["r²SCAN single point with electric field gradients (20 atoms, 640 k-points, spin-polarised): 11 min on 16 vCPUs (Intel Xeon).", "r²SCAN single point with electric field gradients on a coarser k-mesh as a check (20 atoms, 288 k-points, spin-polarised): 7.3 min on 16 vCPUs (Intel Xeon).", "r²SCAN single point (20 atoms, 288 k-points, spin-polarised): 6.1 min on 16 vCPUs (Intel Xeon).", "Together these used 6.5 vCPU-hours."]}}